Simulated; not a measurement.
{"property": "binding energies and charge levels of a defect pair", "host": "monoclinic HfO₂", "formula": "HfO2", "space_group": "P2_1/c", "defect": "F on a site of O next to N on a site of O", "symbol": "F_O–N_O", "method": "The defects' values and the gaps are calculated by DFT, and not measured. The main ones are the hybrid HSE06's, with PBE0's and r²SCAN's beside them where those were obtained. The program is the DFT code, a plane-wave PAW code, at 420 eV, with one mean-value k-point in each supercell. In every functional the cell is held at r²SCAN's lattice, and the host's sites and the distances between them are r²SCAN's. At each charge r²SCAN relaxed many starts in the small cell (sites, bonds made or broken, spins and random moves), and the best of those in the main cell. HSE06 then relaxed the best few at the charges that might be stable, with further starts where a carrier might settle on one atom. PBE0, whose gap is wider, relaxed HSE06's lowest states again. Charged cells have Kumagai and Oba's correction (Phys. Rev. B 89, 195205), by our own code, with the static permittivity. Band edges are the perfect crystal's in the same functional, a hybrid's from a coarse mesh plus r²SCAN's change to a fine one, and they aren't shifted to the measured gap. As a check of the size, r²SCAN's lowest structures were relaxed again in the large cell. There is no spin–orbit coupling, dispersion term or vibrational energy. Each run's spin is collinear and fixed. Open shells with no net spin were tried only on dangling bonds in a covalent crystal, or where some moments had turned over by themselves. Holes on separate anions were mostly tried only with parallel spins, so their net spin is undecided.", "known_error": "Against 60 measured levels of pairs, most of them in Si and none a deep one in an oxide, this method's HSE06 missed by 0.09 eV on average and by at most 0.42, so close levels or spins may be in the wrong order, and 14 of the 60 came out metastable or at or beyond a band's edge. Against 18 measured binding energies HSE06 missed by 0.21 eV on average and by at most 0.74, nearly always binding too strongly. Other functionals' values weren't checked against measurements. Levels in wide-gap oxides and nitrides are probably less sure, since they move with the share of exact exchange. The large cell moved about 95% of r²SCAN's levels and bindings by 0.09 eV or less, though it tends to move a layered host's further. Searching 61 defects again, with three times the random moves, found a lower state in HSE06 for 5 of them, by 0.2 to 0.5 eV, and at 7 of 183 stable charges.", "definitions": "The two parts are nearest neighbours of their kinds of site, and an interstitial lies beside its partner or on an atom beside it. A binding energy is the separate parts' energy less the pair's, so it's positive where they attract. At a fixed charge the parts share it in the cheapest way that their counted states allow, which may leave a hole (h⁺) or an electron (e⁻) to the crystal. At a given Fermi level each has its own stable charge, and electrons come and go at that level. A neutral defect is the lowest of its neutral state and its charged ones with their carriers given to the crystal, at the band's edge or self-trapped. Each charge has the lowest sites, shape and spin that were found for it, so a level may join states on unlike sites. Levels are thermodynamic. Stable charges, structures and unlabelled values are HSE06's. A level at or just beyond an edge is of a localised state, and may lie inside the real gap, above all where HSE06's is too narrow. Another functional's values are for the same charges, from its own valence band, and may lie outside its own gap. They're left out where no such state was obtained in it, or its lowest isn't counted. A state isn't counted if a carrier has over 30% of its weight spread on the far half of the atoms, so shallow, hydrogen-like levels are missing, and such a donor or acceptor shows as charged across the gap. Nor is one in which the host breaks down at an extreme charge, by joining its anions with more holes than the parts bring or by further atoms leaving their sites, though most that have a milder charge's shape do count, as do most pairs with v_O at +2. Such states weren't searched in full. A state's energy is its cell's less the perfect cell's, with its electrons exchanged at the valence band's top and no reservoir for its atoms. Its nearest atoms are in Å from its middle. An atom's moment is the spin in its share of the cell, which can be a neighbour's dangling bond's. A small v is a vacancy.", "notes_with_values_in_HSE06_unless_they_name_another_method": ["Some of these results are doubtful; see the notes after them."], "band_gap_eV": {"HSE06": 5.69, "PBE0": 6.45, "r2SCAN": 4.59}, "binding_energies": {"at_fixed_charge": [{"reaction": "F_O(+1) + N_O(+5) → F_O–N_O(+6)", "binding_eV": {"HSE06": -0.93, "PBE0": -0.94, "r2SCAN": -0.92, "r2SCAN_in_the_large_cell": -0.83}}, {"reaction": "F_O(+1) + N_O(+4) → F_O–N_O(+5)", "binding_eV": {"HSE06": -0.73, "PBE0": -0.73, "r2SCAN": -0.71, "r2SCAN_in_the_large_cell": -0.65}}, {"reaction": "F_O(+1) + N_O(+2) → F_O–N_O(+3)", "binding_eV": {"HSE06": -0.32, "PBE0": -0.32, "r2SCAN": -0.31, "r2SCAN_in_the_large_cell": -0.35}}, {"reaction": "F_O(+1) + N_O(-1) → F_O–N_O(0)", "binding_eV": {"HSE06": 0.37, "PBE0": 0.37, "r2SCAN": 0.36, "r2SCAN_in_the_large_cell": 0.37}}, {"reaction": "F_O(0) + N_O(-1) → F_O–N_O(-1)", "binding_eV": {"HSE06": 0.24, "PBE0": 0.24}}], "by_fermi_level_in_HSE06": [{"fermi_level": "the host's own trapped hole's", "reaction": "F_O(+1) + N_O(+6) + e⁻ → F_O–N_O(+6)", "binding_eV": {"HSE06": -1.04}}, {"fermi_level": "mid-gap", "reaction": "F_O(+1) + N_O(-1) → F_O–N_O(0)", "binding_eV": {"HSE06": 0.37}}, {"fermi_level": "the conduction band's bottom", "reaction": "F_O(-1) + N_O(-1) → F_O–N_O(-1) + e⁻", "binding_eV": {"HSE06": 0.2}}], "between_neutral_defects_in_HSE06": {"binding_eV": {"HSE06": 4.31}, "with_their_carriers_in_the_crystal": []}, "further_apart_in_r2SCAN": {"charge": 0, "about": "Some pairings beyond nearest neighbours, on the nearest pair's kinds of site, each relaxed once at its spin, with no search. A negative energy means that it's bound more strongly.", "pairings": [{"sites_apart_Å": 3.56, "energy_above_the_nearest_pair_eV": {"r2SCAN": 0.13}}, {"sites_apart_Å": 4.03, "energy_above_the_nearest_pair_eV": {"r2SCAN": 0.05}}, {"sites_apart_Å": 4.03, "energy_above_the_nearest_pair_eV": {"r2SCAN": 0.13}}, {"sites_apart_Å": 4.17, "energy_above_the_nearest_pair_eV": {"r2SCAN": 0.07}}, {"sites_apart_Å": 4.26, "energy_above_the_nearest_pair_eV": {"r2SCAN": -0.02}}, {"sites_apart_Å": 4.61, "energy_above_the_nearest_pair_eV": {"r2SCAN": 0.17}}, {"sites_apart_Å": 4.72, "energy_above_the_nearest_pair_eV": {"r2SCAN": 0.19}}, {"sites_apart_Å": 4.81, "energy_above_the_nearest_pair_eV": {"r2SCAN": 0.21}}]}}, "stable_charges_in_HSE06": [6, 5, 3, 0, -1], "charge_transition_levels": [{"transition": "(+6/+5)", "above_valence_band_eV": {"HSE06": 0.33, "PBE0": 0.69, "r2SCAN": -0.36, "r2SCAN_in_the_large_cell": -0.32}, "below_conduction_band_in_HSE06_eV": 5.36}, {"transition": "(+5/+3)", "above_valence_band_eV": {"HSE06": 1.05, "PBE0": 1.43, "r2SCAN": 0.23, "r2SCAN_in_the_large_cell": 0.27}, "below_conduction_band_in_HSE06_eV": 4.63}, {"transition": "(+3/0)", "above_valence_band_eV": {"HSE06": 1.49, "PBE0": 1.87, "r2SCAN": 0.71, "r2SCAN_in_the_large_cell": 0.7}, "below_conduction_band_in_HSE06_eV": 4.2}, {"transition": "(0/-1)", "above_valence_band_eV": {"HSE06": 5.66, "PBE0": 6.07}, "below_conduction_band_in_HSE06_eV": 0.03}], "levels_of_metastable_charges_between": [{"transition": "(+5/+4)", "above_valence_band_eV": {"HSE06": 1.27, "r2SCAN": 0.29}, "below_conduction_band_in_HSE06_eV": 4.42}, {"transition": "(+4/+3)", "above_valence_band_eV": {"HSE06": 0.84, "r2SCAN": 0.17}, "below_conduction_band_in_HSE06_eV": 4.85}, {"transition": "(+3/+2)", "above_valence_band_eV": {"HSE06": 1.53, "r2SCAN": 0.81}, "below_conduction_band_in_HSE06_eV": 4.16}, {"transition": "(+2/+1)", "above_valence_band_eV": {"HSE06": 1.71, "r2SCAN": 0.78}, "below_conduction_band_in_HSE06_eV": 3.97}, {"transition": "(+1/0)", "above_valence_band_eV": {"HSE06": 1.22, "r2SCAN": 0.53}, "below_conduction_band_in_HSE06_eV": 4.47}], "levels_at_or_just_beyond_an_edge_in_HSE06": [{"transition": "(-1/-2)", "above_valence_band_eV": {"HSE06": 5.81, "PBE0": 6.21}, "below_conduction_band_in_HSE06_eV": -0.12, "below_conduction_band_in_PBE0_eV": 0.24}], "parts_alone": {"F_O": {"stable_charges_in_HSE06": [1, 0, -1], "charge_transition_levels": [{"transition": "(+1/0)", "above_valence_band_eV": {"HSE06": 5.53, "PBE0": 5.93}, "below_conduction_band_in_HSE06_eV": 0.16}, {"transition": "(0/-1)", "above_valence_band_eV": {"HSE06": 5.65, "PBE0": 6.05}, "below_conduction_band_in_HSE06_eV": 0.04}]}, "N_O": {"stable_charges_in_HSE06": [6, 5, 4, 2, -1], "charge_transition_levels": [{"transition": "(+6/+5)", "above_valence_band_eV": {"HSE06": 0.22, "PBE0": 0.6, "r2SCAN": -0.72, "r2SCAN_in_the_large_cell": -0.7}, "below_conduction_band_in_HSE06_eV": 5.47}, {"transition": "(+5/+4)", "above_valence_band_eV": {"HSE06": 0.53, "PBE0": 0.91, "r2SCAN": -0.15, "r2SCAN_in_the_large_cell": -0.15}, "below_conduction_band_in_HSE06_eV": 5.15}, {"transition": "(+4/+2)", "above_valence_band_eV": {"HSE06": 1.26, "PBE0": 1.64, "r2SCAN": 0.43, "r2SCAN_in_the_large_cell": 0.42}, "below_conduction_band_in_HSE06_eV": 4.43}, {"transition": "(+2/-1)", "above_valence_band_eV": {"HSE06": 1.71, "PBE0": 2.1, "r2SCAN": 0.93, "r2SCAN_in_the_large_cell": 0.94}, "below_conduction_band_in_HSE06_eV": 3.97}], "levels_of_metastable_charges_between": [{"transition": "(+4/+3)", "above_valence_band_eV": {"HSE06": 1.31, "PBE0": 1.7, "r2SCAN": 0.51, "r2SCAN_in_the_large_cell": 0.51}, "below_conduction_band_in_HSE06_eV": 4.37}, {"transition": "(+3/+2)", "above_valence_band_eV": {"HSE06": 1.21, "PBE0": 1.58, "r2SCAN": 0.35, "r2SCAN_in_the_large_cell": 0.33}, "below_conduction_band_in_HSE06_eV": 4.48}, {"transition": "(+2/+1)", "above_valence_band_eV": {"HSE06": 1.81, "PBE0": 2.2, "r2SCAN": 1.09, "r2SCAN_in_the_large_cell": 1.09}, "below_conduction_band_in_HSE06_eV": 3.87}, {"transition": "(+1/0)", "above_valence_band_eV": {"HSE06": 1.75, "PBE0": 2.12, "r2SCAN": 0.8, "r2SCAN_in_the_large_cell": 0.82}, "below_conduction_band_in_HSE06_eV": 3.94}, {"transition": "(0/-1)", "above_valence_band_eV": {"HSE06": 1.58, "PBE0": 1.98, "r2SCAN": 0.89, "r2SCAN_in_the_large_cell": 0.9}, "below_conduction_band_in_HSE06_eV": 4.11}]}}, "states": [{"method": "HSE06", "charge": 6, "stable_for_fermi_levels_eV": [0.0, 0.33], "net_spin_μB": 0, "structure": "One F lies on a 3-fold site of O, with 3 Hf at 2.19 to 2.26 Å, 1 N at 2.43 Å and 6 O at 2.47 to 2.83 Å. One N lies between the sites, with 2 O at 1.23 to 1.25 Å and 2 Hf at 2.49 to 2.74 Å. A 3-fold site of O is empty, 3.04 Å from the F and 2.09 Å from the N. Those two atoms are 2.43 Å apart. Of the host's other atoms, these have drawn apart: Hf–O from 2.14 to 2.83 Å.", "energy_eV": {"HSE06": -63.545}, "of_which_Kumagai_Oba_correction_eV": 3.389, "nearest_atoms": ["F -0.21 -1.28 -1.10", "N 0.02 -0.25 1.10", "O -0.17 0.58 1.98", "O -0.59 -1.32 1.34", "Hf 1.60 -0.08 -0.81", "Hf -1.63 -2.77 -0.32", "O 2.26 1.13 0.81", "Hf -1.14 -0.37 -2.95", "Hf -1.75 2.69 -0.31", "Hf 1.08 2.47 1.95", "O -0.74 3.09 1.51", "O 0.50 0.82 -2.25", "O 2.07 -1.50 0.69", "O -2.55 -1.53 -1.87", "O 0.13 -1.79 -3.63", "O 0.15 -3.61 0.12", "O -0.32 3.95 -1.00", "Hf -2.34 -0.40 2.48", "O 2.48 -1.51 -1.94", "O -2.16 1.13 -1.62", "O 1.52 -1.53 3.28", "O -2.63 1.05 0.96", "O 2.02 3.76 0.71"]}, {"method": "HSE06", "charge": 5, "stable_for_fermi_levels_eV": [0.33, 1.05], "net_spin_μB": 1, "structure": "One F lies 0.33 Å from a 3-fold site of O, with 3 Hf at 2.17 to 2.26 Å, 1 N at 2.46 Å and 6 O at 2.48 to 2.79 Å. One N lies between the sites, with 2 O at 1.33 to 1.35 Å and 2 Hf at 2.43 to 2.61 Å. A 3-fold site of O is empty, 3.08 Å from the F and 2.06 Å from the N. Those two atoms are 2.46 Å apart. Its largest moments, in μB, are 0.64 on N, 0.18 on O and 0.12 on O.", "energy_eV": {"HSE06": -63.218}, "of_which_Kumagai_Oba_correction_eV": 2.334, "nearest_atoms": ["F -0.19 -1.31 -1.11", "N -0.01 -0.22 1.09", "O -0.17 0.55 2.16", "O -0.53 -1.43 1.40", "Hf 1.57 -0.09 -0.75", "Hf -1.61 -2.73 -0.28", "Hf -1.12 -0.37 -2.93", "Hf -1.73 2.69 -0.30", "O 2.28 1.12 0.85", "Hf 1.06 2.41 1.99", "O -0.74 3.11 1.52", "O 0.49 0.82 -2.23", "O -2.54 -1.52 -1.86", "O 2.12 -1.52 0.70", "O 0.14 -1.79 -3.63", "Hf -2.24 -0.39 2.43", "O 0.15 -3.64 0.12", "O -0.32 3.95 -0.99", "O 2.48 -1.50 -1.91", "O -2.16 1.14 -1.62", "O -2.64 1.07 0.96", "O 2.01 3.73 0.74"], "next_state_found": {"method": "HSE06", "higher_by_eV": {"HSE06": 0.07}, "net_spin_μB": 1, "structure": "One F lies on a 3-fold site of O, with 3 Hf at 2.17 to 2.30 Å, 5 O at 2.50 to 2.70 Å and 1 N at 2.63 Å. One N lies between the sites, with 2 O at 1.34 Å and 3 Hf at 2.30 to 2.82 Å. A 3-fold site of O is empty, 2.77 Å from the F and 2.08 Å from the N. Those two atoms are 2.63 Å apart. Its largest moments, in μB, are 0.60 on N, 0.16 on O and 0.13 on O."}}, {"method": "HSE06", "charge": 4, "stable_for_fermi_levels_eV": null, "net_spin_μB": 2, "structure": "One F lies on a 3-fold site of O, with 3 Hf at 2.18 to 2.28 Å and 6 O at 2.49 to 2.75 Å. One N lies between the sites, with 1 O at 1.25 Å and 2 Hf at 2.32 to 2.38 Å. A 3-fold site of O is empty, 4.07 Å from the F and 1.09 Å from the N. Those two atoms are 3.09 Å apart. Its largest moments, in μB, are 1.27 on N and 0.47 on O.", "energy_eV": {"HSE06": -61.952}, "of_which_Kumagai_Oba_correction_eV": 1.476}, {"method": "HSE06", "charge": 3, "stable_for_fermi_levels_eV": [1.05, 1.49], "net_spin_μB": 1, "structure": "One F lies on a 3-fold site of O, with 3 Hf at 2.17 to 2.40 Å and 4 O at 2.51 to 2.72 Å. One N lies 0.90 Å from a 3-fold site of O, with 1 O at 1.38 Å and 2 Hf at 2.14 to 2.23 Å. Those two atoms are 3.44 Å apart. Its largest moments, in μB, are 0.77 on N and 0.12 on O.", "energy_eV": {"HSE06": -61.111}, "of_which_Kumagai_Oba_correction_eV": 0.775, "nearest_atoms": ["F 0.20 0.41 -1.66", "N -0.20 -0.41 1.66", "O -0.36 0.01 2.96", "Hf -1.54 1.24 1.45", "Hf -1.08 -1.28 -1.20", "Hf 2.04 1.54 -1.54", "Hf 1.63 -1.57 1.12", "Hf -0.56 1.11 -3.83", "O -2.00 -0.08 -2.78", "O 2.25 -0.06 2.46", "O 0.29 2.14 1.77", "O 1.17 2.11 -3.40", "O 0.71 -2.04 -0.75", "O 0.36 -3.06 1.75", "O 0.74 2.95 -0.84", "O 2.56 0.03 -0.14", "O -2.35 0.03 -0.15", "O -2.91 -0.03 2.49", "O 0.63 -0.42 -4.42", "O -1.59 2.59 -2.56"], "next_state_found": {"method": "HSE06", "higher_by_eV": {"HSE06": 0.17}, "net_spin_μB": 1, "structure": "One F lies on a 3-fold site of O, with 3 Hf at 2.18 to 2.32 Å, 5 O at 2.46 to 2.76 Å and 1 N at 2.56 Å. One N lies 0.85 Å from a 3-fold site of O, with 1 O at 1.38 Å and 2 Hf at 2.13 to 2.25 Å. Those two atoms are 2.56 Å apart. Its largest moments, in μB, are 0.77 on N and 0.14 on O."}}, {"method": "HSE06", "charge": 2, "stable_for_fermi_levels_eV": null, "net_spin_μB": 0, "structure": "One F lies on a 3-fold site of O, with 3 Hf at 2.15 to 2.28 Å, 5 O at 2.49 to 2.77 Å and 1 N at 2.73 Å. One N lies 0.59 Å from a 3-fold site of O, with 1 O at 1.49 Å and 3 Hf at 2.15 to 2.22 Å. Those two atoms are 2.73 Å apart. Of the host's other atoms, these have drawn apart: Hf–O from 2.14 to 3.05 Å.", "energy_eV": {"HSE06": -59.584}, "of_which_Kumagai_Oba_correction_eV": 0.357}, {"method": "HSE06", "charge": 1, "stable_for_fermi_levels_eV": null, "net_spin_μB": 1, "structure": "One F lies on a 3-fold site of O, with 3 Hf at 2.17 to 2.28 Å, 5 O at 2.48 to 2.74 Å and 1 N at 2.76 Å. One N lies on a 3-fold site of O, with 3 Hf at 2.10 to 2.18 Å and 3 O at 2.60 to 2.72 Å. Those two atoms are 2.76 Å apart. Its largest moments, in μB, are 0.84 on N.", "energy_eV": {"HSE06": -57.872}, "of_which_Kumagai_Oba_correction_eV": 0.09}, {"method": "HSE06", "charge": 0, "stable_for_fermi_levels_eV": [1.49, 5.66], "net_spin_μB": 0, "structure": "One F lies on a 3-fold site of O, with 3 Hf at 2.11 to 2.31 Å, 1 N at 2.53 Å and 3 O at 2.53 to 2.71 Å. One N lies on a 4-fold site of O, with 4 Hf at 2.11 to 2.18 Å, 1 F at 2.53 Å and 3 O at 2.62 to 2.72 Å. Those two atoms are 2.53 Å apart.", "energy_eV": {"HSE06": -56.653}, "of_which_Kumagai_Oba_correction_eV": 0, "nearest_atoms": ["F 1.16 0.21 0.45", "N -1.16 -0.21 -0.45", "Hf 0.24 0.92 -1.54", "Hf 2.88 1.41 0.70", "Hf -1.90 -1.65 -1.87", "Hf -0.24 -1.33 1.15", "Hf -2.31 1.28 0.66", "O 2.01 1.99 -1.14", "O -0.80 -2.80 -0.25", "O 0.62 -0.55 2.96", "O -1.74 -0.15 2.17", "O 1.57 -2.30 1.38", "O -0.84 -0.12 -3.15", "O -0.76 2.49 -0.30", "O 1.47 -0.57 -2.19", "O 1.58 2.80 1.42", "O 3.42 -0.10 2.09", "O 3.84 -0.19 -0.51"], "next_state_found": {"method": "HSE06", "higher_by_eV": {"HSE06": 0.12}, "net_spin_μB": 0, "structure": "One F lies on a 3-fold site of O, with 3 Hf at 2.15 to 2.30 Å and 5 O at 2.51 to 2.76 Å. One N lies on a 4-fold site of O, with 4 Hf at 2.11 to 2.20 Å and 4 O at 2.57 to 2.71 Å. Those two atoms are 3.01 Å apart."}}, {"method": "HSE06", "charge": -1, "stable_for_fermi_levels_eV": [5.66, 5.69], "net_spin_μB": 1, "structure": "One F lies on a 3-fold site of O, with 3 Hf at 2.17 to 2.29 Å, 1 N at 2.53 Å and 5 O at 2.53 to 2.79 Å. One N lies on a 4-fold site of O, with 4 Hf at 2.11 to 2.18 Å, 1 F at 2.53 Å and 3 O at 2.62 to 2.71 Å. Those two atoms are 2.53 Å apart. Its largest moments, in μB, are 0.27 on Hf.", "energy_eV": {"HSE06": -50.996}, "of_which_Kumagai_Oba_correction_eV": 0.065, "nearest_atoms": ["F 1.16 0.23 0.46", "N -1.16 -0.23 -0.46", "Hf 0.25 0.90 -1.53", "Hf -1.89 -1.67 -1.87", "Hf -0.22 -1.33 1.14", "Hf 2.92 1.48 0.66", "Hf -2.30 1.26 0.66", "O 2.03 1.97 -1.16", "O -0.79 -2.82 -0.26", "O -1.73 -0.17 2.16", "O 0.62 -0.57 2.97", "O -0.83 -0.14 -3.15", "O 1.59 -2.31 1.36", "O -0.76 2.47 -0.30", "O 1.52 2.76 1.49", "O 1.48 -0.60 -2.19", "O 3.44 -0.11 2.10", "O 3.86 -0.23 -0.52"], "next_state_found": {"method": "HSE06", "higher_by_eV": {"HSE06": 0.11}, "net_spin_μB": 1, "structure": "One F lies on a 3-fold site of O, with 3 Hf at 2.09 to 2.30 Å, 3 O at 2.51 to 2.71 Å and 1 N at 2.60 Å. One N lies on a 4-fold site of O, with 4 Hf at 2.09 to 2.19 Å, 1 F at 2.60 Å and 2 O at 2.63 to 2.69 Å. Those two atoms are 2.60 Å apart. Its largest moments, in μB, are 0.27 on Hf and 0.14 on Hf."}}, {"method": "HSE06", "charge": -2, "stable_for_fermi_levels_eV": null, "net_spin_μB": 0, "structure": "One F lies on a 3-fold site of O, with 3 Hf at 2.18 to 2.28 Å, 5 O at 2.52 to 2.80 Å and 1 N at 2.53 Å. One N lies on a 4-fold site of O, with 4 Hf at 2.11 to 2.18 Å, 1 F at 2.53 Å and 3 O at 2.62 to 2.72 Å. Those two atoms are 2.53 Å apart.", "energy_eV": {"HSE06": -45.186}, "of_which_Kumagai_Oba_correction_eV": 0.322}, {"method": "HSE06", "charge": -3, "stable_for_fermi_levels_eV": null, "net_spin_μB": 1, "structure": "One F lies between the sites, with 3 Hf at 2.10 to 2.35 Å and 6 O at 2.40 to 2.67 Å. One N lies on a 4-fold site of O, with 4 Hf at 2.09 to 2.18 Å and 2 O at 2.62 Å. A 4-fold site of O is empty, 1.44 Å from the F and 2.59 Å from the N. Those two atoms are 3.56 Å apart. Its largest moments, in μB, are 0.18 on Hf, 0.16 on Hf, 0.14 on Hf and 0.12 on Hf.", "energy_eV": {"HSE06": -39.213}, "of_which_Kumagai_Oba_correction_eV": 0.788}, {"method": "HSE06", "charge": -4, "stable_for_fermi_levels_eV": null, "net_spin_μB": 0, "structure": "One F lies between the sites, with 3 Hf at 2.09 to 2.37 Å and 6 O at 2.39 to 2.65 Å. One N lies on a 4-fold site of O, with 4 Hf at 2.07 to 2.21 Å and 2 O at 2.63 to 2.65 Å. A 4-fold site of O is empty, 1.46 Å from the F and 2.60 Å from the N. Those two atoms are 3.60 Å apart.", "energy_eV": {"HSE06": -33.184}, "of_which_Kumagai_Oba_correction_eV": 1.42}, {"method": "HSE06", "charge": -5, "stable_for_fermi_levels_eV": null, "net_spin_μB": 1, "structure": "One F lies between the sites, with 4 Hf at 2.11 to 2.77 Å and 5 O at 2.39 to 2.63 Å. One N lies on a 4-fold site of O, with 4 Hf at 2.05 to 2.23 Å and 2 O at 2.64 Å. A 4-fold site of O is empty, 1.50 Å from the F and 2.65 Å from the N. Those two atoms are 3.71 Å apart. Its largest moments, in μB, are 0.33 on Hf and 0.12 on Hf.", "energy_eV": {"HSE06": -26.782}, "of_which_Kumagai_Oba_correction_eV": 2.165}, {"method": "HSE06", "charge": -6, "stable_for_fermi_levels_eV": null, "net_spin_μB": 0, "structure": "One F lies on a 3-fold site of O, with 3 Hf at 2.15 to 2.34 Å and 4 O at 2.49 to 2.69 Å. One N lies on a 4-fold site of O, with 4 Hf at 2.11 to 2.24 Å and 4 O at 2.58 to 2.72 Å. Those two atoms are 2.86 Å apart.", "energy_eV": {"HSE06": -20.479}, "of_which_Kumagai_Oba_correction_eV": 2.57}], "search": {"charges_tried": [-6, -5, -4, -3, -2, -1, 0, 1, 2, 3, 4, 5, 6, 7, 8], "r2SCAN_relaxations_in_the_small_cell": 1072, "r2SCAN_relaxations_in_the_main_cell": 99, "HSE06_relaxations": 50}, "host_crystal": {"lattice": "relaxed in r²SCAN", "primitive_cell_Å": ["5.1140 0.0000 -0.0063", "0.0000 5.1815 0.0000", "-0.8642 0.0000 5.2243"], "atoms_Å": ["Hf 0.8923 0.2168 1.5230", "Hf 3.3574 4.9648 3.6950", "Hf 3.7896 2.8075 1.0828", "Hf 0.4602 2.3740 4.1351", "O -0.1845 3.8465 2.7241", "O 4.4343 1.3350 2.4938", "O 4.0022 1.2557 5.1060", "O 0.2476 3.9258 0.1120", "O 1.6318 0.8613 3.4243", "O 2.6180 4.3202 1.7937", "O 2.1859 3.4521 4.4058", "O 2.0639 1.7294 0.8121"], "static_permittivity_in_r2SCAN_xx_yy_zz": [19.8, 18.3, 15.0], "supercells": {"small": {"atoms": 96, "nearest_image_Å": 10.6}, "main": {"atoms": 144, "nearest_image_Å": 12.4, "matrix": [[-1, 2, -1], [1, 2, 1], [2, -1, -1]], "k_point": [0.23, -0.23, -0.208]}, "large": {"atoms": 288, "nearest_image_Å": 15.9}}}, "notes_on_the_results": {"notes_with_values_in_HSE06_unless_they_name_another_method": ["F_O–N_O(+6) has a charge correction of 3.4 eV, so its energy is less sure.", "F_O–N_O(+6) fits a point charge poorly, so its correction may be off by 0.2 eV, by a rough estimate.", "As the cell gives it, F_O would also take the charge -2 within 0.3 eV of the conduction band. That isn't counted, as those electrons may be the host's own, and so may those of any level as near to that band.", "N_O(+6) has more of the host's atoms off their sites than at -1, so its further carriers may be held by the rearranged host as much as by the defect.", "N_O(+6) has a charge correction of 3.3 eV, so its energy is less sure.", "N_O(+6) fits a point charge poorly, so its correction may be off by 0.2 eV, by a rough estimate.", "N_O(+5) fits a point charge poorly, so its correction may be off by 0.2 eV, by a rough estimate.", "In HSE06 the host traps a hole by itself, 0.10 eV from the band's edge, so a further one that a defect holds no more than 0.05 eV deeper isn't counted."]}, "run_times": ["search of many r²SCAN relaxations, four at a time, in the small cell, 18 runs (96 atoms): 2,173 to 6,152 s each on 16 vCPUs (AMD EPYC, Intel Xeon).", "r²SCAN relaxation, in the main cell, 108 runs: 76 to 484 s each on 8 vCPUs (AMD EPYC, Intel Xeon).", "HSE06 band edges, in the primitive cell (12 atoms): 17 s on 32 vCPUs (AMD EPYC).", "r²SCAN band edges, in the primitive cell, 2 runs (12 atoms): 8 to 42 s each on 32 vCPUs (AMD EPYC).", "HSE06 relaxation, in the main cell, 51 runs: 7 to 43 s each on one H100.", "r²SCAN relaxation, in the large cell: 94 s on 32 vCPUs (AMD EPYC).", "r²SCAN relaxation, in the large cell, 6 runs: 7 to 15 s each on one H100.", "PBE0 relaxation, in the main cell, 7 runs: 7 to 15 s each on one H100.", "PBE0 band edges, in the primitive cell (12 atoms): 15 s on 32 vCPUs (AMD EPYC)."]}